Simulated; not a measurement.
{"series": "Guests in place of Cu at the metastable form of the coincidence interface of Al-terminated θ-CuAl2(001) with Ta-terminated WC-type TaN(0001)", "what_changes": "the guest", "about": "These values are gathered from the members' own records, and the series may have further members that aren't given here. A pair of members is compared in the methods that have both. The methods disagree on it if two put it in opposite orders, each by more than any stated margin, and it's otherwise too close to tell if one is within that margin. Signs are counted likewise. A percentage is null where the mean size is within the margin. Agreement between methods doesn't show that they're right.", "quantities": [{"quantity": "segregation energy, in eV: the guest's lowest form at the interface less its lowest in the bulk, so negative where it's bound", "methods_and_checks": ["r²SCAN relaxations, from a learned potential's search, with the other methods as single points on those structures, scaled to their own lattices. They're at 0 K, with one guest in a small periodic cell. A guest is kept to its named sort of site, in the bulk too, though it may prefer another. In our tests on 6 cases at interfaces, twice the area moved the lowest segregation energy by 0.04 eV on average (8% of the mean size, and at most 0.11 eV), and the change in the work of separation by 0.07 eV on average (8% of the mean size, and at most 0.18 eV). Harder searches on other potentials found a form over 0.05 eV lower, in the bulk or at the interface, in none of 20 random cases, and on the faces in 4 of 20. None of those tests had a compound wire or SiO2. Too few measurements could be compared to pass or fail our segregation energies at interfaces. Against the only one, a loosely measured enthalpy at Al's interface with Al₂O₃, r²SCAN bound the guest too weakly, by 57% of the measured size."], "members": [{"member": "Al in place of Cu", "note": "The clean interface is only metastable. ", "r²SCAN": -1.08, "PBEsol": -1.06, "RPBE": -0.91}, {"member": "Si in place of Cu", "note": "The clean interface is only metastable. ", "r²SCAN": -1.27, "PBEsol": -1.22, "RPBE": -1.05}, {"member": "P in place of Cu", "note": "The clean interface is only metastable. ", "r²SCAN": -1.71, "PBEsol": -1.57, "RPBE": -1.42}, {"member": "S in place of Cu", "note": "The clean interface is only metastable. ", "r²SCAN": -1.71, "PBEsol": -1.95, "RPBE": -1.48}, {"member": "Cl in place of Cu", "note": "The clean interface is only metastable. A form that counts at the interface moves three or more of the host's atoms by over 0.6 Å in this narrow cell, so its energy may depend on the coverage. ", "r²SCAN": -1.89, "PBEsol": -1.89, "RPBE": -1.78}], "agreement": {"margin": 0.05, "all methods": {"on_each_member's_sign": {"agree": 5, "disagree": 0}, "on_each_pair's_order": {"agree": 8, "disagree": 1, "too_close_to_tell": 1}}, "PBEsol against r²SCAN": {"on_each_member's_sign": {"agree": 5, "disagree": 0}, "on_each_pair's_order": {"agree": 8, "disagree": 1, "too_close_to_tell": 1}, "mean_difference": -0.006, "mean_absolute_difference_as_percent_of_the_mean_size": 5.9, "mean_absolute_difference_in_changes_between_members_as_percent_of_their_mean_size": 39.3}, "RPBE against r²SCAN": {"on_each_member's_sign": {"agree": 5, "disagree": 0}, "on_each_pair's_order": {"agree": 9, "disagree": 0, "too_close_to_tell": 1}, "mean_difference": 0.204, "mean_absolute_difference_as_percent_of_the_mean_size": 13.3, "mean_absolute_difference_in_changes_between_members_as_percent_of_their_mean_size": 20.4}}}, {"quantity": "change in the ideal work of separation, in eV for each guest, when the interface is parted into two free faces, with the guest on the face of the wire", "methods_and_checks": ["r²SCAN relaxations, from a learned potential's search, with the other methods as single points on those structures, scaled to their own lattices. They're at 0 K, with one guest in a small periodic cell. A guest is kept to its named sort of site, in the bulk too, though it may prefer another. In our tests on 6 cases at interfaces, twice the area moved the lowest segregation energy by 0.04 eV on average (8% of the mean size, and at most 0.11 eV), and the change in the work of separation by 0.07 eV on average (8% of the mean size, and at most 0.18 eV). Harder searches on other potentials found a form over 0.05 eV lower, in the bulk or at the interface, in none of 20 random cases, and on the faces in 4 of 20. None of those tests had a compound wire or SiO2. This sort missed its lab check, of the sign of a guest's effect on adhesion. With the guest in the lowest form that counted on either face, r²SCAN (in some cases r²SCAN+rVV10) had the right sign in 12 of 13 cases where it lowers a measured adhesion, and in 6 of 11 where it raises one (3 of 11 before we found values on oxides' faces unsound, and stopped counting them). With the guest kept on the wire's face those were 9 of 13 and 9 of 11. Most of the measurements are loose, and a bare face can be far more reactive than a real one."], "members": [{"member": "Al in place of Cu", "note": "The clean interface is only metastable. Relaxed again without the guest, the host of the form on the CuAl2 ends in another form, 0.13 eV below the clean parted cell in r²SCAN. The guest's energies there count from that host. If it takes that form only once the guest has gone, they're too high by as much. A form on the CuAl2 that relaxed about 0.4 eV lower than the one given there isn't counted, since in it the host slid or rebuilt. A form that counts on the faces moves three or more of the host's atoms by over 0.6 Å in this narrow cell, so its energy may depend on the coverage. Relaxed again without the guest, the host of the form on the TaN ends in another form, 0.39 eV below the clean parted cell in r²SCAN. The guest's energies there count from that host. If it takes that form only once the guest has gone, they're too high by as much. In r²SCAN, on the faces, the cell without the guest is magnetic, which may be an artefact. The clean CuAl2 parts more easily within itself, so this isn't where the joint would break, and its own atoms may also gain by staying on the other face. So its faces are metastable, and the value of a guest that disturbs them is unsure by up to about 0.5 eV.", "r²SCAN": 0.54, "PBEsol": 0.45, "RPBE": 0.51}, {"member": "Si in place of Cu", "note": "The clean interface is only metastable. Relaxed again without the guest, the host of the form on the CuAl2 ends in another form, 0.30 eV below the clean parted cell in r²SCAN. The guest's energies there count from that host. If it takes that form only once the guest has gone, they're too high by as much. A form on the faces that relaxed about 0.6 eV lower isn't counted, since in it the guest or a host's atom moved to the other element's site. In r²SCAN, on the faces, the cell without the guest is magnetic, which may be an artefact. The clean CuAl2 parts more easily within itself, so this isn't where the joint would break, and its own atoms may also gain by staying on the other face. So its faces are metastable, and the value of a guest that disturbs them is unsure by up to about 0.5 eV.", "r²SCAN": 0.25, "PBEsol": 0.34, "RPBE": 0.26}, {"member": "P in place of Cu", "note": "The clean interface is only metastable. Relaxed again without the guest, the host of the form on the CuAl2 ends in another form, 0.30 eV below the clean parted cell in r²SCAN. The guest's energies there count from that host. If it takes that form only once the guest has gone, they're too high by as much. A form on the faces that relaxed about 1.4 eV lower isn't counted, since in it the guest or a host's atom moved to the other element's site. In r²SCAN, on the faces, the cell without the guest is magnetic, which may be an artefact. The clean CuAl2 parts more easily within itself, so this isn't where the joint would break, and its own atoms may also gain by staying on the other face. So its faces are metastable, and the value of a guest that disturbs them is unsure by up to about 0.5 eV.", "r²SCAN": -0.43, "PBEsol": -0.26, "RPBE": -0.38}, {"member": "S in place of Cu", "note": "The clean interface is only metastable. A form on the faces that relaxed about 2.7 eV lower isn't counted, since in it the guest or a host's atom moved to the other element's site. In r²SCAN, on the faces, the cell without the guest is magnetic, which may be an artefact. The clean CuAl2 parts more easily within itself, so this isn't where the joint would break, and its own atoms may also gain by staying on the other face. So its faces are metastable, and the value of a guest that disturbs them is unsure by up to about 0.5 eV.", "r²SCAN": -0.87, "PBEsol": -0.52, "RPBE": -0.86}, {"member": "Cl in place of Cu", "note": "The clean interface is only metastable. A form that counts at the interface moves three or more of the host's atoms by over 0.6 Å in this narrow cell, so its energy may depend on the coverage. Relaxed again without the guest, the host of the form on the CuAl2 ends in another form, 0.31 eV below the clean parted cell in r²SCAN. The guest's energies there count from that host. If it takes that form only once the guest has gone, they're too high by as much. In r²SCAN, on the faces, the cell without the guest is magnetic, which may be an artefact. The clean CuAl2 parts more easily within itself, so this isn't where the joint would break, and its own atoms may also gain by staying on the other face. So its faces are metastable, and the value of a guest that disturbs them is unsure by up to about 0.5 eV.", "r²SCAN": -3.46, "PBEsol": -3.24, "RPBE": -3.12}], "agreement": {"margin": 0.05, "all methods": {"on_each_member's_sign": {"agree": 5, "disagree": 0}, "on_each_pair's_order": {"agree": 10, "disagree": 0}}, "PBEsol against r²SCAN": {"on_each_member's_sign": {"agree": 5, "disagree": 0}, "on_each_pair's_order": {"agree": 10, "disagree": 0}, "mean_difference": 0.148, "mean_absolute_difference_as_percent_of_the_mean_size": 16.6, "mean_absolute_difference_in_changes_between_members_as_percent_of_their_mean_size": 11.1}, "RPBE against r²SCAN": {"on_each_member's_sign": {"agree": 5, "disagree": 0}, "on_each_pair's_order": {"agree": 10, "disagree": 0}, "mean_difference": 0.076, "mean_absolute_difference_as_percent_of_the_mean_size": 7.9, "mean_absolute_difference_in_changes_between_members_as_percent_of_their_mean_size": 8.6}}}]}